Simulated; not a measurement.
{"formula": "MnGeO3", "space_group": "Pmma", "property": "altermagnetism and spin splitting", "method": {"name": "r²SCAN+U (U = 1.7 eV on Mn)", "program": "dft", "known_error": "Its classing of a given order agreed with a second analysis for all 137 antiferromagnets in our tests, so it is as sure as the calculated order and structure."}, "notes": ["These values belong to the calculated collinear order, which may well not be the real one, and another order would have others.", "The remaining notes are on the crystal's structure and ground state.", "In our tests on oxides of divalent Mn or Ni, the gap in r²SCAN with a U was mostly too narrow, by up to 1.8 eV.", "r²SCAN+U can choose the wrong magnetic order, or give one to a crystal that really has none."], "caution": "The crystal's structure or ground state is in some doubt; see the notes after the results.", "values": {"is_altermagnet": false, "largest_spin_moment_within_a_sphere_μB": 4.07}, "measured": ["Measured on MnGeO3 (orthopyroxene (enstatite type), Pbca): ordered moment 4.04 μB (for Mn, 4.2 K, second Mn sublattice, neutron diffraction).", "Measured on MnGeO3 (orthorhombic, Pbca): ordered moment 4.37 μB (for Mn, 1.1 K, Mn I site)."], "structure": {"cell": {"a": 7.107, "b": 2.885, "c": 5.019}, "sites": [["Mn", "2e", 0.25, 0, 0.4505], ["Ge", "2b", 0, 0.5, 0], ["O", "2f", 0.25, 0.5, 0.151], ["O", "4i", 0.0525, 0, 0.7635]], "relaxed_in": "r²SCAN+U (U = 1.7 eV on Mn)", "starting_structure": "a calculated one from the Materials Cloud three-dimensional crystals database, as copied in the data set Massive Atomic Diversity"}, "ground_state": {"method": "r²SCAN+U", "program": "dft", "energy_above_hull_meV_per_atom": 67, "magnetic_order": "antiferromagnetic"}, "notes_on_the_results": {"notes": ["In the calculated order, spins are opposed in all of the Mn–Mn pairs at 2.89 Å and in all at 3.59 Å. The real crystal's pattern can be another.", "It isn't an altermagnet, since a translation takes one spin's atoms to the other's, which makes the two spins' bands the same at every k-point. None of the orders that were searched is one.", "The remaining notes are on the crystal's structure and ground state.", "The crystal's relaxation began in space group Cmcm with 10 atoms in the primitive cell, and didn't keep that symmetry.", "The crystal lies 67 meV per atom above another structure of this formula, one from the Materials Project in space group C2/c.", "Against the structure on which the magnetic orders were first compared, the lowest one's relaxation strains the crystal by up to 16.2% and shifts atoms by up to 0.65 Å."]}}